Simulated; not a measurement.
{"formula": "P2TeO6F2", "space_group": "P-3", "property": "effective masses", "method": {"name": "r²SCAN+rVV10 without spin–orbit coupling or phonons, as the bare bands' conductivity masses, averaged over each edge's carriers at 300 K", "program": "The DFT code and BoltzTraP2 26.3.1", "known_error": "We have no test on bands as narrow as its holes', whose masses depend strongly on the functional, and whose real carriers often hop as small polarons, while in our tests the electrons' masses of 12 semiconductors were 8% off HSE06's."}, "notes": ["A carrier's mass is the harmonic mean over directions.", "The distance to the next band is the least at one k-point, among the states within 0.1 eV of the edge.", "Spin–orbit coupling on its heavy atoms can change the masses markedly.", "The remaining notes are on the crystal's structure and ground state.", "The gap in r²SCAN+rVV10 is typically 20 to 30% too narrow, by our tests.", "With spin–orbit coupling a gap in r²SCAN+rVV10 is usually too narrow, so it needn't be nearer the real one than the gap without."], "values": {"electron_mass_mₑ": 2.5, "electron_masses_by_direction_mₑ": {"in the ab plane": 2.1, "along c": 4.4}, "electron_density_of_states_mass_mₑ": 2.7, "effective_density_of_conduction_states_at_300_K_per_cm3": 1.1e+20, "conduction_bottom_at": "A", "distance_to_the_next_conduction_band_eV": 0.16, "hole_mass_mₑ": 3.5, "hole_masses_by_direction_mₑ": {"in the ab plane": 4.4, "along c": 2.4}, "hole_density_of_states_mass_mₑ": 3.7, "effective_density_of_valence_states_at_300_K_per_cm3": 1.8e+20, "valence_top_at": "A", "distance_to_the_next_valence_band_eV": 1.78}, "structure": {"cell": {"a": 5.115, "c": 6.821}, "sites": [["P", "2d", "1/3", "2/3", 0.2451], ["Te", "1a", 0, 0, 0], ["O", "6g", 0.0611, 0.3679, 0.1848], ["F", "2d", "1/3", "2/3", 0.4712]], "relaxed_in": "r²SCAN+rVV10", "starting_structure": "a calculated one from the Alexandria database"}, "ground_state": {"method": "r²SCAN+rVV10", "program": "dft", "energy_above_hull_meV_per_atom": 24, "magnetic_order": "none"}, "run_times": {"this_property": ["r²SCAN+rVV10 single point with band energies, 2 runs (11 atoms, 72 k-points): 8 s (bands at 39 k-points) and 11 s (bands at 68 k-points) on 4 vCPUs (AMD EPYC).", "r²SCAN+rVV10 single point with band energies, 3 runs (11 atoms, 72 k-points): from 8 s (bands at 294 k-points) to 11 s (bands at 320 k-points) on 16 vCPUs (AMD EPYC), summing to 27 s.", "BoltzTraP2, band interpolation and Boltzmann transport (11 atoms, 4 bands, 369 irreducible k-points): 7 s on 4 vCPUs (Intel Xeon).", "Together these used 8.9 vCPU-minutes."]}}